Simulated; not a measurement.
{"formula": "C10H24CdCl2N4S2", "space_group": "P-1", "property": "electronic permittivity and Born charges", "method": {"name": "HSE06 perturbation theory, with the ions held, on the structure from r²SCAN+rVV10", "program": "dft", "known_error": "In our tests of HSE06 on 19 crystals without moments, the electronic permittivity was typically 2% from the measured one, and at worst 35% too low, but no tested crystal was molecular or hydrogen-bonded."}, "notes": ["The indices and the reflectance, at normal incidence, hold well below the gap and above the vibrations, and the polarisability is by Clausius and Mossotti's relation. A single permittivity is a mean over directions, and the single index and the reflectance follow from the mean electronic permittivity. The principal indices are listed lowest first, and the birefringence is their spread.", "Tensors have x along a and y in the plane of a and b, and a Born tensor is that of the atom at its site's listed position, with a row for each direction of the field. An element's sites are numbered in the structure's order.", "The structure's stability wasn't tested in HSE06.", "The remaining notes are on the crystal's structure and ground state.", "The gap in r²SCAN+rVV10 is typically 20 to 30% too narrow, by our tests."], "values": {"electronic_permittivity": 2.66, "refractive_index": 1.63, "principal_refractive_indices": [1.56, 1.588, 1.741], "birefringence": 0.18, "reflectance_below_the_gap": 0.058, "electronic_polarisability_Å3_per_formula_unit": 37.5, "electronic_permittivity_tensor": [[2.96, 0.17, 0.04], [0.17, 2.54, 0.06], [0.04, 0.06, 2.48]], "born_charges_e": [{"site": "N1", "mean": -0.75, "tensor": [[-0.85, -0.12, 0.05], [-0.1, -0.66, -0.07], [0.02, -0.04, -0.75]]}, {"site": "N2", "mean": -1.4, "tensor": [[-2.54, -0.64, -0.63], [-0.55, -0.88, -0.11], [-0.43, -0.08, -0.77]]}, {"site": "H1", "mean": 0.04, "tensor": [[0.05, -0.06, -0.02], [-0.03, 0.04, -0.08], [0.02, -0.05, 0.03]]}, {"site": "H2", "mean": 0.03, "tensor": [[-0.08, -0.07, 0.08], [-0.07, 0.07, -0.01], [0.07, -0.03, 0.11]]}, {"site": "H3", "mean": 0.02, "tensor": [[-0.01, 0.11, 0], [0.07, -0.08, 0.04], [0.03, 0.03, 0.14]]}, {"site": "H4", "mean": 0.04, "tensor": [[-0.04, -0.01, 0.1], [0, 0.1, 0], [0.09, 0.03, 0.05]]}, {"site": "H5", "mean": 0.06, "tensor": [[0.17, -0.04, 0], [-0.02, 0.06, 0], [0.04, 0.04, -0.06]]}, {"site": "H6", "mean": 0.49, "tensor": [[0.26, 0.04, 0.06], [0.02, 0.74, 0.42], [0.05, 0.41, 0.47]]}, {"site": "H7", "mean": 0.05, "tensor": [[0.11, 0.04, -0.02], [0.03, 0.1, 0.06], [0, 0.02, -0.07]]}, {"site": "H8", "mean": 0.44, "tensor": [[0.63, 0.01, 0.15], [-0.1, 0.45, -0.05], [0.17, -0.06, 0.23]]}, {"site": "H9", "mean": 0.04, "tensor": [[0.06, -0.03, -0.03], [-0.01, 0.12, 0.04], [-0.09, 0.05, -0.06]]}, {"site": "H10", "mean": 0.02, "tensor": [[-0.01, 0.07, -0.09], [0.1, -0.04, -0.02], [-0.05, -0.04, 0.13]]}, {"site": "H11", "mean": 0.5, "tensor": [[0.92, 0.23, -0.27], [0.27, 0.31, -0.08], [-0.35, -0.07, 0.28]]}, {"site": "H12", "mean": 0.02, "tensor": [[0.03, -0.06, -0.04], [-0.1, -0.07, -0.07], [-0.05, -0.05, 0.09]]}, {"site": "Cd", "mean": 2.6, "tensor": [[3.35, -0.21, -0.09], [0.34, 2.42, -0.02], [0, -0.07, 2.04]]}, {"site": "C1", "mean": -0.06, "tensor": [[-0.07, 0, 0.01], [-0.02, -0.04, 0.02], [0.08, 0.01, -0.06]]}, {"site": "C2", "mean": -0.09, "tensor": [[-0.07, 0, 0.03], [-0.02, -0.09, 0.03], [-0.06, -0.03, -0.12]]}, {"site": "C3", "mean": -0.07, "tensor": [[-0.07, 0.04, 0.02], [0.07, -0.09, 0.01], [-0.03, 0.05, -0.06]]}, {"site": "C4", "mean": 0.92, "tensor": [[2.46, 1.15, 0.69], [0.83, 0.29, 0.22], [0.45, 0.2, 0.01]]}, {"site": "C5", "mean": 0.53, "tensor": [[0.38, 0.03, -0.05], [-0.01, 0.37, -0.15], [0.04, -0.13, 0.84]]}, {"site": "S", "mean": -0.88, "tensor": [[-1.68, -0.41, -0.11], [-0.33, -0.44, -0.18], [-0.11, -0.2, -0.51]]}, {"site": "Cl", "mean": -1.25, "tensor": [[-1.33, -0.19, 0.09], [-0.21, -1.49, -0.02], [0.13, -0.03, -0.94]]}]}, "structure": {"cell": {"a": 5.901, "b": 8.599, "c": 9.826, "alpha": 107.09, "beta": 105.01, "gamma": 101.02}, "sites": [["N", "2i", 0.3918, 0.6754, 0.1653], ["N", "2i", 0.3901, 0.0439, 0.1572], ["H", "2i", 0.1482, 0.5533, 0.3294], ["H", "2i", 0.1703, 0.1199, 0.6348], ["H", "2i", 0.1872, 0.7744, 0.3773], ["H", "2i", 0.253, 0.4455, 0.7252], ["H", "2i", 0.2403, 0.1131, 0.4686], ["H", "2i", 0.2831, 0.5526, 0.1001], ["H", "2i", 0.292, 0.4288, 0.55], ["H", "2i", 0.2874, 0.7561, 0.1518], ["H", "2i", 0.3495, 0.698, 0.509], ["H", "2i", 0.4037, 0.0311, 0.5962], ["H", "2i", 0.4663, 0.2997, 0.8763], ["H", "2i", 0.4759, 0.4283, 0.2789], ["Cd", "1a", 0, 0, 0], ["C", "2i", 0.2812, 0.679, 0.3893], ["C", "2i", 0.3186, 0.1313, 0.5877], ["C", "2i", 0.3875, 0.4471, 0.6671], ["C", "2i", 0.3999, 0.8919, 0.8137], ["C", "2i", 0.5059, 0.3054, 0.6705], ["S", "2i", 0.1078, 0.8014, 0.7656], ["Cl", "2i", 0.1496, 0.28, 0.9471]], "relaxed_in": "r²SCAN+rVV10", "starting_structure": "a measured one from the Crystallography Open Database"}, "ground_state": {"method": "r²SCAN+rVV10", "program": "dft", "energy_above_hull_meV_per_atom": 109, "magnetic_order": "none"}, "notes_on_the_results": {"notes": ["The remaining notes are on the crystal's structure and ground state.", "Its volume ends 5% smaller than in the measured structure from which it began. The calculation leaves out thermal and zero-point expansion."]}, "run_times": {"this_property": ["HSE06 single point (43 atoms, 8 k-points): 15 s on 16 vCPUs (Intel Xeon).", "HSE06 DFPT permittivity and Born charges with their ground state (43 atoms, 8 k-points, further k-points of its own for the field's response): 2.7 min on 16 vCPUs (Intel Xeon).", "Together these used 48 vCPU-minutes."]}}